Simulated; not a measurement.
{"formula": "HfC", "space_group": "Fm-3m", "property": "shifts of the vibrations at Γ with pressure", "method": {"name": "harmonic modes at Γ, from force constants by perturbation theory in r²SCAN, in cells with 2% less and more volume, with the shape and atoms relaxed", "program": "The DFT code, with our own scripts for the modes and their slopes", "known_error": "In our only test on a metal, Sb, the slope was nearly twice the measured one, while in 14 insulators without moments, half of 62 measured slopes, all under 10 cm⁻¹ per GPa, were met within 0.4."}, "notes": ["A Grüneisen parameter is −d ln ν/d ln V, and a slope is that times the frequency over the bulk modulus, both at zero pressure and 0 K.", "In our tests, two codes' Grüneisen parameters differed by up to 0.15 for lines above 170 cm⁻¹, and mostly by up to 0.4 for those from 90 to 150, and none under 90 was compared.", "The k-points can move a metal's low modes far: in our tests a denser mesh raised one by half in one metal, and made a large imaginary one real in another.", "The values leave out spin–orbit coupling."], "caution": "Some of these results are doubtful; see the notes after them.", "structure": {"cell": {"a": 4.641}, "sites": [["Hf", "4a", 0, 0, 0], ["C", "4b", 0.5, 0.5, 0.5]], "relaxed_in": "r²SCAN", "starting_structure": "a calculated one from the Materials Project"}, "values": {"highest_mode_slope_cm-1_per_GPa": 3.8, "highest_mode_gruneisen_parameter": 2.22, "least_gruneisen_parameter_of_modes_from_50_cm-1": 2.22, "modes": [{"frequency_cm-1": 422, "symmetry": "T1u", "allowed_in": "infrared", "gruneisen_parameter": 2.22, "slope_cm-1_per_GPa": 3.8, "kinetic_energy_and_motion": "C 94%"}], "bulk_modulus_GPa": 245}, "measured": ["Measured: bulk modulus 241 GPa (298 K).", "Measured: bulk modulus 242 GPa (room-temperature experiment of Brown et al. 1966)."], "ground_state": {"method": "r²SCAN", "program": "dft", "energy_above_hull_meV_per_atom": 0, "magnetic_order": "none"}, "notes_on_the_results": {"notes": ["If it's really a metal, free electrons largely hide the infrared lines.", "A separate calculation of its harmonic spectrum, by frozen waves, found no imaginary mode at its own wavevectors."]}, "run_times": {"this_property": ["r²SCAN relaxation in a fixed cell, 3 runs (2 atoms, 20×20×20 k-mesh, 1 step): 7 to 8 s each on 4 vCPUs (Intel Xeon), summing to 23 s.", "r²SCAN DFPT Γ-point phonons with their ground state, 3 runs (2 atoms, 20×20×20 k-mesh): 14 to 39 s each on 16 vCPUs, summing to 74 s.", "Together these used 21 vCPU-minutes."]}}